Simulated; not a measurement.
{"formula": "Ac4Cu3MnO12", "space_group": "Im-3m", "property": "lattice thermal conductivity", "of": {"temperature_K": 300}, "method": {"name": "harmonic phonons by finite displacements in r²SCAN+U", "program": "Our DFT code for the forces and phonopy 4.13 for the interpolation, with our own scripts for the force constants and sums", "known_error": "In our tests of r²SCAN, 11 of 136 crystals with a measured structure had an imaginary mode, and in 7 crystals whose lowest mode was at 20i to 73i cm⁻¹, VASP's lay within 9 cm⁻¹ of it."}, "notes": ["The electrons are smeared by 0.15 eV, which weakens any anomaly that comes from the Fermi surface.", "r²SCAN can invent an imaginary mode in a magnetic metal: in our test it gave a stable ferromagnet (hcp Co) a large one, in two programs.", "The k-points can move a metal's low modes far: in our tests a denser mesh raised one by half in one metal, and made a large imaginary one real in another.", "The vibrations are calculated without spin–orbit coupling, which can shift them with such heavy atoms.", "The remaining notes are on the crystal's structure and ground state.", "r²SCAN binds monovalent Cu in oxides too weakly against divalent Cu and the metal, by about 0.1 eV for each Cu atom in our test against measurement. So it makes Cu₂O unstable against CuO and Cu, though the real one is stable.", "r²SCAN+U can choose the wrong magnetic order, or give one to a crystal that really has none."], "caution": "Some of these results are doubtful; see the notes after them.", "values": {"conductivity_W_per_m_K": null}, "structure": {"cell": {"a": 7.846}, "sites": [["Cu", "6b", 0, 0.5, 0.5], ["Mn", "2a", 0, 0, 0], ["Ac", "8c", 0.25, 0.25, 0.25], ["O", "12d", 0.25, 0, 0.5], ["O", "12e", 0.2433, 0, 0]], "relaxed_in": "r²SCAN+U (U = 1.7 eV on Mn)", "starting_structure": "a calculated one from the Alexandria database"}, "ground_state": {"method": "r²SCAN+U", "program": "our DFT code", "energy_above_hull_meV_per_atom": 5, "magnetic_order": "antiferromagnetic"}, "notes_on_the_results": {"notes": ["No conductivity was calculated, since the Boltzmann equation needs every phonon to be real.", "There are imaginary modes at 1 of the 3 wavevectors that were calculated. The lowest calculated mode is 35i cm⁻¹ at H. It has 100% of its kinetic energy on O. O moves furthest. So the crystal, as calculated, would distort at 0 K, unless zero-point motion prevents it. Heat can make such a structure stable, which harmonic phonons can't show.", "The remaining notes are on the crystal's structure and ground state.", "The crystal comes out as a metal with its U, which suits insulators: a U favours moments, and an order of charges or orbitals that would open a gap can be missed."]}, "run_times": {"this_property": ["Our DFT code, r²SCAN+U single point, 11 runs (40 atoms, spin-polarised): from 50 s to 30 min (both of those: 108 k-points) on 16 vCPUs (Intel Xeon), summing to 2.1 h.", "Our DFT code, r²SCAN+U single point, 13 runs (spin-polarised): from 15 min to 24 min (both of those: 80 atoms, 54 k-points) on 32 vCPUs (Intel Xeon), summing to 3.8 h.", "phonopy, phonon spectrum and thermal properties from given force constants (20 atoms): 2 s on 4 vCPUs (AMD EPYC).", "phonopy, phonon density of states from given force constants (20 atoms): 2 s on 4 vCPUs (AMD EPYC).", "Together these used 157 vCPU-hours."]}}